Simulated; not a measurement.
{"formula": "La21Fe8Sn7C12", "space_group": "Fm-3m", "property": "magnetic moments under pressure", "method": {"name": "r²SCAN, from cells of slightly less and more volume with the shape and atoms relaxed, at 0 K", "program": "dft", "known_error": "In our tests of r²SCAN on three strongly magnetic metals, the net moment's fall with pressure was within 12% of the measured one in two of them, but three times too small in YFe₂, and in 29 crystals whose d ln m/d ln V was 1 or more, another meta-GGA found no magnetic order in half, and typically differed by a factor of two in the rest."}, "notes": ["The values leave out spin–orbit coupling.", "The remaining notes are on the crystal's structure and ground state.", "r²SCAN can give a metal moments that are too large, or that the real one lacks, and can choose the wrong order."], "caution": "The crystal's structure or ground state is in some doubt; see the notes after the results.", "values": {"log_moment_slope_with_log_volume": 1.83, "hydrostatic_bulk_modulus_GPa": 62.8}, "structure": {"cell": {"a": 16.553}, "sites": [["La", "4a", 0, 0, 0], ["La", "32f", 0.1354, 0.1354, 0.1354], ["La", "48i", 0.5, 0.1688, 0.1688], ["Fe", "32f", 0.3055, 0.3055, 0.3055], ["Sn", "4b", 0.5, 0.5, 0.5], ["Sn", "24e", 0.2092, 0, 0], ["C", "48g", 0.1097, 0.25, 0.25]], "relaxed_in": "r²SCAN", "starting_structure": "a measured one from the Crystallography Open Database"}, "ground_state": {"method": "r²SCAN", "program": "dft", "energy_above_hull_meV_per_atom": 0, "magnetic_order": "antiferromagnetic"}, "notes_on_the_results": {"notes": ["With 2% less and more volume (steps of 0.02 in ln V), and the shape and atoms relaxed, in the same magnetic order, the pressure changes by +1.31 and −1.20 GPa, which is a bulk modulus of 62.8 GPa.", "The integral of the spin density's size, which is 0.44 μB per atom, changes by −3.57% when squeezed and by +3.76% when stretched, so d ln m/d ln V is 1.83.", "The remaining notes are on the crystal's structure and ground state.", "In its magnetic order, a distortion shifts atoms by up to 0.02 Å, which is averaged out in the structure that is given."]}, "run_times": {"this_property": ["r²SCAN relaxation in a fixed cell, 5 runs (96 atoms, 36 k-points, spin-polarised): from 3.6 min (1 step) to 9.2 min (5 steps) on 16 vCPUs (AMD EPYC), summing to 34 min."]}}